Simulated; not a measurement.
{"material": "amorphous B₅₇Ca₁₈Si₁₆Al₉ oxide", "family": "silicate glasses and oxynitrides", "design": {"base": "B", "second": "Al", "second_percent": 9, "third": "Si", "third_percent": 16, "fourth": "Ca", "fourth_percent": 18, "nitrogen": 0}, "nominal_atomic_percent": {"Al": 3.61, "B": 22.89, "Ca": 7.23, "O": 59.84, "Si": 6.43}, "method": "One cell of this glass, which learned potentials quenched from the melt and DFT then relaxed. One cell's values scatter about the glass's. Springs kept the hot anions from pairing. So fast a quench leaves more disorder than a real glass has, and the composition may really crystallise or unmix. VASP then calculated the cells in r²SCAN+rVV10 at one k-point, without spin. A cell counts as relaxed if no force is over 0.15 eV/Å. A learned potential proposes how the ions follow a strain or a field, and directions in which it slides are pinned. That can leave one cell's modulus a fifth too high. The moduli are Voigt's averages, an upper bound. Neighbours are counted within 1.32 times the cation's usual distance to its three nearest anions, and their means are over the cations. The mean bond length averages each kind of bond's median. The formation energy is from the elements' crystals and molecules, whose runs had their own cutoff and k-meshes, with no correction. The electrons' responses are plain r²SCAN's. The spectrum is of independent electrons on a finer mesh, with the empty bands raised by HSE06's shift. Tauc's line is fitted where α is 30,000 to 200,000 per cm, and no gap is given where it ends well below the cells' lowest transitions. The index is at 633 nm, from ε∞ in a finite field, with that spectrum's dispersion.", "check_against_measurements": {"summary": "Against measurements on dense films and bulk glasses of oxides and oxynitrides, this method's mean error, and its root-mean-square error in a change, were: density 1% low and 5% (45 cases); Young's modulus 18% low and 21% (29 cases); index 1% high and 3% (34 cases); dielectric constant κ 3% low and 37% (76 cases); Tauc gap 13% low and 23% (31 cases, and 1 with no value). Over amorphous materials of all sorts, they were 1% high and 2% for 50 bond lengths, and 1% high and 13% for 53 coordination numbers. No formation energy or thermal conductivity was compared.", "properties": {"density": {"bar": "met", "least_change_taken_as_resolved": "12%"}, "Young's modulus": {"bar": "missed, with an error in a change of 21% (23% among films), against a bar of 11% and 64% for predicting no change", "least_change_taken_as_resolved": "26%"}, "refractive index": {"bar": "missed, with an error in a change of 4.1% among films, against a bar of 3.5% and 19% for predicting no change", "least_change_taken_as_resolved": "7%"}, "dielectric constant κ": {"bar": "missed, with an error in a change of 37% (45% among films), against a bar of 15% and 90% for predicting no change", "least_change_taken_as_resolved": "57%"}, "Tauc gap": {"bar": "missed, with an error in a change of 23%, against a bar of 9% and 39% for predicting no change", "least_change_taken_as_resolved": "26%"}, "mean bond length": {"bar": "missed, with an error in a change of 2.7% among films, against a bar of 2% and 22% for predicting no change", "least_change_taken_as_resolved": "4%"}, "mean coordination number": {"bar": "missed, with an error in a change of 13% (15% among films), against a bar of 10% and 69% for predicting no change", "least_change_taken_as_resolved": "17%"}}}, "atoms_in_the_cell": {"Al": 3, "B": 23, "Ca": 7, "O": 60, "Si": 7}, "density_g_per_cm3": 2.297, "youngs_modulus_gpa": 37.667, "mean_coordination": 3.9, "mean_bond_length_angstrom": 1.76, "formation_energy_ev_per_atom": -2.804, "static_dielectric_constant": 5.467, "refractive_index": 1.54, "tauc_gap_ev": 7.234, "bulk_modulus_gpa": 47.23, "shear_modulus_gpa": 13.776, "electronic_dielectric_constant": 2.341, "hse06_gap_between_levels_at_gamma_ev": 6.432, "failures": [], "structure_from_the_learned_potential": {"cubic_cell_side_angstrom": 10.826, "positions_angstrom": {"Al": [[4.327, 10.382, 6.903], [10.51, 7.488, 9.598], [7.002, 4.918, 3.249]], "B": [[0.306, 3.735, 4.639], [1.785, 7.721, 0.405], [5.521, 10.028, 0.988], [5.103, 3.807, 1.526], [7.302, 2.081, 7.504], [8.958, 3.682, 1.892], [6.602, 5.803, 9.543], [5.107, 0.744, 4.093], [1.271, 1.362, 1.031], [2.688, 4.811, 6.776], [6.629, 5.868, 5.945], [9.079, 1.882, 9.043], [5.365, 1.577, 0.228], [7.892, 9.642, 1.765], [10.018, 5.452, 0.786], [0.162, 0.718, 7.687], [9.827, 5.526, 3.302], [5.483, 2.007, 6.039], [8.156, 8.986, 9.325], [5.047, 6.264, 7.73], [1.822, 8.18, 2.827], [1.863, 2.87, 10.741], [1.525, 9.633, 6.996]], "Ca": [[1.98, 5.152, 2.072], [3.016, 2.023, 8.473], [3.462, 8.713, 9.408], [0.122, 6.9, 5.735], [3.925, 5.198, 10.016], [5.078, 7.228, 1.52], [3.374, 7.466, 5.275]], "O": [[6.24, 3.763, 2.248], [7.106, 6.55, 2.594], [5.112, 9.949, 8.396], [7.111, 0.713, 7.673], [0.033, 4.97, 4.204], [5.573, 1.303, 9.703], [4.519, 1.294, 6.73], [8.684, 8.751, 2.438], [7.73, 8.317, 8.18], [5.988, 6.082, 10.67], [5.808, 5.341, 8.453], [6.438, 2.755, 6.708], [7.226, 8.348, 4.58], [4.8, 8.034, 3.57], [5.986, 10.554, 3.878], [5.584, 1.897, 4.689], [8.359, 2.652, 8.143], [9.26, 8.642, 9.992], [1.295, 2.959, 1.176], [7.938, 5.957, 9.25], [7.835, 6.179, 6.557], [10.802, 0.83, 0.931], [10.302, 2.676, 4.975], [4.884, 9.23, 5.781], [1.942, 7.007, 3.47], [8.705, 1.817, 10.335], [5.533, 0.595, 1.145], [10.002, 6.954, 7.917], [1.279, 8.132, 9.99], [2.681, 10.229, 7.511], [9.204, 4.337, 0.726], [3.387, 3.935, 7.331], [2.275, 3.768, 9.867], [5.417, 6.423, 6.404], [1.957, 1.485, 10.502], [10.528, 6.048, 10.554], [2.825, 6.845, 0.445], [10.469, 5.829, 2.053], [4.156, 4.77, 1.612], [1.347, 8.356, 1.539], [10.137, 1.124, 8.634], [4.936, 2.847, 0.492], [1.548, 8.522, 6.285], [2.085, 0.746, 1.996], [8.768, 4.472, 3.068], [6.579, 9.279, 1.54], [9.298, 6.706, 3.989], [1.273, 0.595, 4.586], [4.546, 9.32, 0.433], [0.316, 10.236, 7.39], [0.962, 1.675, 7.01], [7.37, 10.034, 9.776], [2.194, 9.325, 3.521], [1.629, 3.301, 4.885], [3.769, 0.594, 3.926], [8.352, 0.003, 1.375], [8.948, 2.365, 2.04], [6.568, 5.092, 4.879], [3.994, 6.882, 8.261], [2.028, 5.738, 6.235]], "Si": [[0.892, 1.903, 5.392], [5.731, 9.016, 4.399], [8.049, 7.598, 3.381], [8.369, 6.82, 7.944], [2.32, 0.098, 3.408], [9.269, 1.215, 0.926], [6.306, 0.05, 8.921]]}}, "structure_relaxed_by_dft": {"cubic_cell_side_angstrom": 10.85, "positions_angstrom": {"Al": [[4.328, 10.387, 6.924], [10.536, 7.535, 9.633], [7.027, 4.922, 3.262]], "B": [[0.31, 3.734, 4.657], [1.79, 7.747, 0.413], [5.529, 10.056, 1.001], [5.108, 3.824, 1.533], [7.296, 2.11, 7.53], [8.974, 3.695, 1.882], [6.61, 5.817, 9.575], [5.124, 0.738, 4.079], [1.272, 1.36, 1.016], [2.681, 4.8, 6.784], [6.662, 5.879, 5.96], [9.092, 1.904, 9.049], [5.366, 1.583, 0.242], [7.912, 9.662, 1.76], [10.054, 5.47, 0.787], [0.172, 0.724, 7.7], [9.856, 5.531, 3.31], [5.487, 2.002, 6.042], [8.164, 9.018, 9.362], [5.056, 6.288, 7.732], [1.824, 8.188, 2.848], [1.887, 2.877, 10.767], [1.516, 9.638, 7.014]], "Ca": [[2.003, 5.176, 2.105], [3.062, 2.03, 8.503], [3.471, 8.737, 9.439], [0.107, 6.899, 5.772], [3.919, 5.246, 10.031], [5.107, 7.254, 1.528], [3.372, 7.479, 5.297]], "O": [[6.247, 3.784, 2.259], [7.128, 6.555, 2.605], [5.117, 9.976, 8.418], [7.113, 0.738, 7.712], [0.026, 4.969, 4.228], [5.557, 1.296, 9.738], [4.52, 1.273, 6.724], [8.694, 8.762, 2.437], [7.732, 8.34, 8.218], [5.994, 6.086, 10.706], [5.807, 5.37, 8.477], [6.419, 2.768, 6.73], [7.241, 8.355, 4.587], [4.813, 8.022, 3.59], [5.99, 10.552, 3.879], [5.606, 1.884, 4.692], [8.357, 2.682, 8.162], [9.276, 8.679, 10.025], [1.319, 2.972, 1.179], [7.947, 5.978, 9.278], [7.857, 6.212, 6.59], [10.818, 0.854, 0.907], [10.343, 2.657, 4.991], [4.889, 9.246, 5.792], [1.941, 7.018, 3.506], [8.717, 1.813, 10.342], [5.539, 0.6, 1.162], [10.018, 6.996, 7.958], [1.288, 8.166, 10.018], [2.684, 10.222, 7.528], [9.232, 4.358, 0.721], [3.394, 3.934, 7.342], [2.313, 3.771, 9.889], [5.436, 6.425, 6.406], [1.969, 1.487, 10.514], [10.555, 6.092, 10.586], [2.849, 6.886, 0.446], [10.513, 5.82, 2.063], [4.156, 4.786, 1.619], [1.327, 8.339, 1.56], [10.155, 1.166, 8.614], [4.94, 2.854, 0.505], [1.527, 8.53, 6.292], [2.071, 0.728, 1.981], [8.79, 4.483, 3.064], [6.593, 9.302, 1.538], [9.328, 6.719, 3.992], [1.312, 0.596, 4.586], [4.55, 9.353, 0.441], [0.317, 10.26, 7.413], [1.001, 1.667, 7.018], [7.367, 10.063, 9.807], [2.229, 9.341, 3.511], [1.648, 3.307, 4.894], [3.789, 0.61, 3.88], [8.378, 10.846, 1.368], [8.955, 2.375, 2.022], [6.63, 5.094, 4.898], [3.998, 6.916, 8.248], [2.026, 5.735, 6.247]], "Si": [[0.921, 1.897, 5.4], [5.741, 9.019, 4.412], [8.072, 7.607, 3.391], [8.386, 6.85, 7.979], [2.341, 0.093, 3.393], [9.279, 1.219, 0.913], [6.308, 0.056, 8.945]]}}, "run_times": ["melt and quench on the learned potential PET-MAD-S 1.6 (with VASP's single points, to correct its pressure), 6 runs (97 to 100 atoms): 7,394 to 7,625 s each on 4 vCPUs (AMD EPYC).", "r²SCAN+rVV10 relaxation in VASP, 6 runs (97 to 100 atoms): 274 to 1,014 s each on 16 vCPUs (AMD EPYC, Intel Xeon).", "r²SCAN response to a field in VASP, 4 runs (97 to 100 atoms): 822 to 1,621 s each on 16 vCPUs (AMD EPYC, Intel Xeon).", "r²SCAN+rVV10 force constants in VASP, 4 runs (97 to 100 atoms): 524 to 769 s each on 16 vCPUs (AMD EPYC).", "r²SCAN+rVV10 elastic constants in VASP, 6 runs (97 to 100 atoms): 642 to 1,297 s each on 16 vCPUs (AMD EPYC, Intel Xeon).", "HSE06 levels in VASP, 4 runs (97 to 100 atoms): 101 to 149 s each on 16 vCPUs (AMD EPYC, Intel Xeon).", "r²SCAN optical spectrum in VASP, 4 runs (97 to 100 atoms): 420 to 781 s each on 16 vCPUs (AMD EPYC, Intel Xeon).", "r²SCAN response to a field in VASP (again, by damped steps, as the Born charges had missed their sum rule) (100 atoms): 2,201 s on 16 vCPUs (AMD EPYC)."]}